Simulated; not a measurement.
{"title": "First ligand exchange, on amorphous Al₂O₃ with 7.2 OH per nm²: Si₂Cl₆ binds at O–H and loses Cl as HCl", "sort": "first ligand exchange", "process": "Steps of this sort occur in a precursor's half-cycle of atomic layer deposition. These molecules and this surface are one of many combinations that were calculated for comparison, and need not be a working process.", "equation": "O–H* + Si₂Cl₆ → O–Si(SiCl₃)Cl₂* + HCl", "notation": "A star marks what is bound to the surface. SiCl₃ is trichlorosilyl.", "surface": "amorphous Al₂O₃ with 7.2 OH per nm²", "molecules": ["Si₂Cl₆, hexachlorodisilane (HCDS)", "HCl, hydrogen chloride"], "series": [{"series": "on several surfaces: Si₂Cl₆ binds at X–H and loses Cl as HCl", "what_changes": "the surface", "here": "amorphous Al₂O₃ with 7.2 OH per nm²"}], "method": {"slab": "The slab was cut from a glass that the learned potential PET-MAD-S 1.6 quenched from the melt, and that r²SCAN+rVV10 relaxed to zero stress. Its lower part is held, and carries three split water molecules. That potential placed the water, and annealed the slab, and r²SCAN+rVV10 then chose among several forms. This is one patch of 1.1 nm² of one glass, whose sites differ from each other and from other patches'. For this record DFT relaxed all but the 52 held atoms of the slab's 111 (Al₃₆H₁₄O₆₁), in a periodic cell of 10.36 by 10.70 Å at 90° (1.11 nm²) that is 27.5 Å high.", "dft": "Plane-wave PAW DFT in our DFT code, with a cutoff of 540 eV (around which the plane waves fade out), the Γ point alone, Gaussian smearing of 0.01 eV and a dipole correction. Each gas is one molecule in a box, at the same cutoff. Structures were converged on r²SCAN+rVV10's own forces, to 0.03 eV/Å unless a doubt says otherwise, by our optimiser, in which a learned potential only chooses the next point. Each energy is then a single point with a search for lower electronic states, magnetic ones included. The values in HSE06-D3(BJ), rev-vdW-DF2, RPBE and ωB97M-V are such single points on r²SCAN+rVV10's structures, and not those methods' own minima or saddles. RPBE has no dispersion term, so can put a state that dispersion binds, as it does a large adsorbed molecule, far too high.", "search": "Paths were searched with the potential PET-MAD (PET-MAD-S 1.6, learned from r²SCAN without spin), with D3(BJ) added. From 22 choices of reacting atoms it relaxed 224 poses with the bonds half made, tried to climb from 32 of them to saddles, and drove the bonds from 20 other starts, and found 20 paths, repeats included. The choices were of these sorts: at an OH bonded to one Al, with that group's own hydrogen; at an OH bonded to two Al, with that group's own hydrogen; at an OH bonded to two Al, with the proton of a neighbour, an OH bonded to one Al; at an OH bonded to two Al, with the proton of a neighbour, an OH bonded to two Al; at an OH bonded to one Al, with the proton of a neighbour, an OH bonded to two Al. A second learned potential made 185 further searches for saddles and relaxed 200 poses of the adsorbed gas. The path that is given began as the second potential's proposal. 4 of the lowest paths were then tried in DFT. The record gives one that runs downhill from the gas if there is one, and otherwise the lowest, preferring those without side reactions. Each saddle has a negative curvature in DFT, and was followed down on both sides. A lower path, or another reaction altogether, may exist. Any barrier between the gas and the path's start wasn't searched for in DFT.", "zero_point_terms": "They are harmonic, from the vibrations of 14 atoms at and around the reacting bonds, with all the others held. Each is for r²SCAN+rVV10's own states, and needn't suit a method whose value is between others.", "warnings": "The optimiser's points go through the program's interface for dynamics, which can warn of a trajectory's energy whenever the search jumps to an unrelated structure. A real change of electronic state at a given structure shows against its single point, and is then listed as a doubt."}, "known_errors": ["This sort of step missed our check against measurements. Against 4 measured apparent activation energies, of silanes with silica's OH and of water with Al–CH₃, with zero-point terms added, r²SCAN+rVV10 was off by 0.27 eV on average (31% of their mean size), and too low in 2. On the same structures the error was 0.26 eV (30%) in HSE06-D3(BJ), 0.28 eV (33%) in rev-vdW-DF2, 0.48 eV (56%) in RPBE. Of 5 differences over 0.3 eV between those cases, r²SCAN+rVV10 had the right sign in 3, and was off by 0.45 eV (55%) on average. One reference was measured in supercritical CO₂, and one is our slope through two measured rates. No barrier of a metal precursor, or on a nitride, was checked. As a rough test of energies, one molecule's ligand exchanges in r²SCAN+rVV10 released this share of a whole cycle's measured heat, which includes the film's condensation: 72% for Al₂O₃.", "In 97 random steps of this kind, searched with one potential, a second search with twice the tries found a path more than 0.1 eV lower, or one with no barrier, in 16, where barriers averaged 0.9 eV. Three slower ones hadn't ended, and neither search can find a mechanism that wasn't among its routes.", "On our structures, mostly of non-metals, VASP's single points repeated 133 of r²SCAN+rVV10's barriers to 0.008 eV on average (1% of their mean size), and 159 reaction energies to 0.012 eV (1%). A finer k-mesh moved such values by under 0.01 eV on average (under 1%), and by 0.17 eV at most.", "Energies are electronic ones, extrapolated to no smearing, with no zero-point, thermal or entropy terms and no spin–orbit coupling. They hold for this slab and coverage, and the slab's size wasn't varied for this case."], "doubts": ["Some of these results are doubtful; see the notes after them."], "reacting_bonds": {"site_and_mechanism": "at an OH bonded to one Al, with that group's own hydrogen", "bonds_to_form": ["H107–Cl117", "Si112–O106"], "bonds_to_break": ["O106–H107", "Si112–Cl117"]}, "outcome": "One saddle was found on the path. The path's largest rise is from the path's end to the products apart.", "values": [{"quantity": "barrier", "definition": "The energy of the saddle less that of the path's start.", "eV": {"r²SCAN+rVV10": 0.18, "HSE06-D3(BJ)": 0.2, "rev-vdW-DF2": 0.16, "RPBE": 0.14, "ωB97M-V": 0.27}, "agreement": "The slab's 4 methods with dispersion span 0.11 eV, or 61% of r²SCAN+rVV10's value.", "zero_point_term_to_add_eV": {"r²SCAN+rVV10": -0.08}}, {"quantity": "saddle's energy from the gas", "definition": "The energy of the saddle less that of the reactants apart. It's negative where the saddle lies below the gas's level.", "eV": {"r²SCAN+rVV10": -1.17, "HSE06-D3(BJ)": -1.38, "rev-vdW-DF2": -0.93, "RPBE": 0.68, "ωB97M-V": -1.23}, "agreement": "The slab's 4 methods with dispersion agree on the sign, and span 0.45 eV, or 38% of r²SCAN+rVV10's value. RPBE, without dispersion, has the opposite sign to r²SCAN+rVV10.", "zero_point_term_to_add_eV": {"r²SCAN+rVV10": 0.01}}, {"quantity": "reverse barrier", "definition": "The energy of the saddle less that of the path's end.", "eV": {"r²SCAN+rVV10": 0.55, "HSE06-D3(BJ)": 0.55, "rev-vdW-DF2": 0.56, "RPBE": 0.65, "ωB97M-V": 0.58}, "agreement": "The slab's 4 methods with dispersion span 0.03 eV, or 5% of r²SCAN+rVV10's value.", "zero_point_term_to_add_eV": {"r²SCAN+rVV10": 0.03}}, {"quantity": "largest rise", "definition": "Each method's own largest rise from one state to a later one, between the reactants and the products, among the states that it calculated. In r²SCAN+rVV10 it's from the path's end to the products apart.", "eV": {"r²SCAN+rVV10": 0.45, "HSE06-D3(BJ)": 0.46, "rev-vdW-DF2": 0.4, "RPBE": 0.68, "ωB97M-V": 0.41}, "agreement": "The slab's 4 methods with dispersion span 0.06 eV, or 13% of r²SCAN+rVV10's value.", "zero_point_term_to_add_eV": {"r²SCAN+rVV10": -0.05}}, {"quantity": "adsorption energy", "definition": "The energy of the path's start less that of the reactants apart. It's negative where the gas binds. In that state O106–Si112 formed already, though none of the step's bonds has parted. The value includes a change of the surface's own, in which O79–H108 parted. Only places near the reacting sites were searched.", "eV": {"r²SCAN+rVV10": -1.35, "HSE06-D3(BJ)": -1.58, "rev-vdW-DF2": -1.09, "RPBE": 0.54, "ωB97M-V": -1.5}, "agreement": "The slab's 4 methods with dispersion agree on the sign, and span 0.49 eV, or 36% of r²SCAN+rVV10's value. RPBE, without dispersion, has the opposite sign to r²SCAN+rVV10.", "zero_point_term_to_add_eV": {"r²SCAN+rVV10": 0.09}}, {"quantity": "reaction energy", "definition": "The energy of the products apart less that of the reactants apart. It's negative where the step releases energy. The surface after was relaxed from this path's end, and may not be in its lowest form.", "eV": {"r²SCAN+rVV10": -1.28, "HSE06-D3(BJ)": -1.47, "rev-vdW-DF2": -1.1, "RPBE": 0.04, "ωB97M-V": -1.4}, "agreement": "The slab's 4 methods with dispersion agree on the sign, and span 0.37 eV, or 29% of r²SCAN+rVV10's value. RPBE, without dispersion, has the opposite sign to r²SCAN+rVV10.", "zero_point_term_to_add_eV": {"r²SCAN+rVV10": -0.07}}, {"quantity": "reaction energy before anything leaves", "definition": "The energy of the path's end less that of the reactants apart.", "eV": {"r²SCAN+rVV10": -1.72, "HSE06-D3(BJ)": -1.93, "rev-vdW-DF2": -1.49, "RPBE": 0.03, "ωB97M-V": -1.81}, "agreement": "The slab's 4 methods with dispersion agree on the sign, and span 0.44 eV, or 26% of r²SCAN+rVV10's value.", "zero_point_term_to_add_eV": {"r²SCAN+rVV10": -0.02}}, {"quantity": "desorption energy of what leaves", "definition": "The energy of the products apart less that of the path's end. It includes the surface's relaxation afterwards, and no barrier to it was searched for.", "eV": {"r²SCAN+rVV10": 0.45, "HSE06-D3(BJ)": 0.46, "rev-vdW-DF2": 0.4, "RPBE": 0.01, "ωB97M-V": 0.41}, "agreement": "The slab's 4 methods with dispersion agree on the sign, and span 0.06 eV, or 13% of r²SCAN+rVV10's value.", "zero_point_term_to_add_eV": {"r²SCAN+rVV10": -0.05}}], "rate_constants": {"about": "log₁₀ of rates in s⁻¹ over one saddle at one site, by harmonic transition-state theory. Each takes its method's energies, and r²SCAN+rVV10's quantum vibrations of the atoms that the zero-point terms cover, with those under 50 cm⁻¹ raised to that. The spread is that of the methods with dispersion. It isn't the whole error, since tunnelling, other paths, anharmonic motion and the other atoms' entropy are left out. None is given where a barrier is too low for the theory, or from a molecule that the method binds by under 3kT. They haven't been checked against measurements, and aren't rates of growth or etching.", "tables": [{"of": "From the path's start over the saddle. The molecule can desorb instead, so this doesn't rank gases by how readily they react. Another stretch of the step rises by more than this barrier, so the whole step can be slower.", "rates": [{"celsius": 100, "log10_per_second": {"r²SCAN+rVV10": 11.2, "HSE06-D3(BJ)": 11.0, "rev-vdW-DF2": 11.5, "RPBE": null, "ωB97M-V": 10.0}, "spread_in_decades": 1.5}, {"celsius": 200, "log10_per_second": {"r²SCAN+rVV10": 11.5, "HSE06-D3(BJ)": 11.3, "rev-vdW-DF2": 11.7, "RPBE": null, "ωB97M-V": 10.6}, "spread_in_decades": 1.1}, {"celsius": 300, "log10_per_second": {"r²SCAN+rVV10": 11.7, "HSE06-D3(BJ)": 11.5, "rev-vdW-DF2": 11.9, "RPBE": null, "ωB97M-V": 10.9}, "spread_in_decades": 1.0}, {"celsius": 400, "log10_per_second": {"r²SCAN+rVV10": 11.8, "HSE06-D3(BJ)": 11.7, "rev-vdW-DF2": 12.0, "RPBE": null, "ωB97M-V": 11.2}, "spread_in_decades": 0.8}]}, {"of": "Backwards from the path's end over the saddle. The molecule can desorb instead, so this doesn't rank gases by how readily they react.", "rates": [{"celsius": 100, "log10_per_second": {"r²SCAN+rVV10": 3.8, "HSE06-D3(BJ)": 3.9, "rev-vdW-DF2": 3.7, "RPBE": null, "ωB97M-V": 3.4}, "spread_in_decades": 0.5}, {"celsius": 200, "log10_per_second": {"r²SCAN+rVV10": 5.4, "HSE06-D3(BJ)": 5.5, "rev-vdW-DF2": 5.3, "RPBE": null, "ωB97M-V": 5.1}, "spread_in_decades": 0.4}, {"celsius": 300, "log10_per_second": {"r²SCAN+rVV10": 6.5, "HSE06-D3(BJ)": 6.5, "rev-vdW-DF2": 6.4, "RPBE": null, "ωB97M-V": 6.2}, "spread_in_decades": 0.3}, {"celsius": 400, "log10_per_second": {"r²SCAN+rVV10": 7.2, "HSE06-D3(BJ)": 7.2, "rev-vdW-DF2": 7.1, "RPBE": null, "ωB97M-V": 7.0}, "spread_in_decades": 0.2}]}]}, "notes": ["A separate search over sites and conformers found no product of this equation alone that lies more than 0.05 eV below this path's."], "states": {"about": "All of these are r²SCAN+rVV10's, unless a key names another method. An atom's number is its place in the cell, and a bonded neighbour is any atom within about 1.3 times the sum of the covalent radii, which at a saddle can be a mere contact. Energies count from the surface before the step, with any arriving gas far away. An imaginary wavenumber is from DFT's curvature along a direction that the optimiser's model gave, so its size is a lower limit. Stiff vibrations are the harmonic ones above 1300 cm⁻¹, of the atoms around the reacting bonds alone. Bader's charges are left out where their basins were doubtful, and on a slab with covalent bonds between like atoms, where their signs can mislead. Löwdin's are on another scale, and are too positive by the electrons that their orbitals miss, as their mean shows. A slab's gap and edges are those of the whole thin slab at its k-points, surface states and underside included, so they aren't the material's own. Where a molecule has no bound empty level, its LUMO is a state of its box. The dipole is the whole cell's, and is positive where its positive end is on top.", "in_order": [{"state": "the surface before the step", "is": "a minimum", "lengths_Å": {"O106–H107": 0.96}, "stiff_vibrations_per_cm": [1419, 2187, 3923], "bonded_neighbours_Å": {"O106": "H107 0.96, Al75 1.71", "H107": "O106 0.96"}, "bader_charges_e": {"O106": -1.44, "H107": 0.57}, "loewdin_charges_e": {"O106": -0.83, "H107": 0.41, "mean of all atoms": 0.04}, "gap_eV": {"r²SCAN+rVV10": 4.59, "HSE06-D3(BJ)": 5.68}, "band_edges_from_the_vacuum_eV": {"r²SCAN+rVV10": {"highest_filled": -6.72, "lowest_empty": -2.14}, "HSE06-D3(BJ)": {"highest_filled": -7.6, "lowest_empty": -1.92}}, "dipole_e_Å": -0.24}, {"state": "the arriving gas", "is": "a molecule of Si₂Cl₆", "lengths_Å": {"Si112–Cl117": 2.03}, "bonded_neighbours_Å": {"Si112": "Cl119 2.03, Cl117 2.03, Cl118 2.03, Si114 2.33", "Cl117": "Si112 2.03"}, "bader_charges_e": {"Si112": 2.27, "Cl117": -0.76}, "loewdin_charges_e": {"Si112": 0.91, "Cl117": -0.2, "mean of all atoms": 0.08}, "homo_lumo_gap_eV": {"r²SCAN+rVV10": 6.07, "HSE06-D3(BJ)": 6.81}}, {"state": "the path's start", "is": "a minimum", "energy_eV": -1.35, "lengths_Å": {"H107–Cl117": 2.26, "Si112–O106": 1.73, "O106–H107": 0.98, "Si112–Cl117": 2.23}, "stiff_vibrations_per_cm": [3080, 3586], "bonded_neighbours_Å": {"O106": "H107 0.98, Si112 1.73, Al75 1.88", "H107": "O106 0.98", "Si112": "O106 1.73, Cl119 2.07, Cl117 2.23, Cl118 2.24, Si114 2.36", "Cl117": "Si112 2.23"}, "bader_charges_e": {"O106": -1.51, "H107": 0.64, "Si112": 2.45, "Cl117": -0.75, "sum over the atoms from the gas": -0.01}, "loewdin_charges_e": {"O106": -0.69, "H107": 0.43, "Si112": 1.02, "Cl117": -0.36, "mean of all atoms": 0.04}, "gap_eV": {"r²SCAN+rVV10": 4.4, "HSE06-D3(BJ)": 5.22}, "dipole_e_Å": -0.77, "other_bonds_since_the_reactants": "O69–H108 formed, and O79–H108 parted"}, {"state": "the saddle", "is": "a saddle", "energy_eV": -1.17, "lengths_Å": {"H107–Cl117": 1.74, "Si112–O106": 1.67, "O106–H107": 1.07, "Si112–Cl117": 2.75}, "angles_deg": {"O106–H107–Cl117": 144, "Si112–Cl117–H107": 50, "H107–O106–Si112": 97, "Cl117–Si112–O106": 70}, "imaginary_wavenumber_per_cm": 114, "stiff_vibrations_per_cm": [1320, 2079, 2877], "bonded_neighbours_Å": {"O106": "H107 1.07, Si112 1.67, Al75 1.84", "H107": "O106 1.07", "Si112": "O106 1.67, Cl119 2.03, Cl118 2.10, Si114 2.33", "Cl117": "none"}, "bader_charges_e": {"O106": -1.57, "H107": 0.6, "Si112": 2.31, "Cl117": -0.67}, "loewdin_charges_e": {"O106": -0.72, "H107": 0.36, "Si112": 1.05, "Cl117": -0.47, "mean of all atoms": 0.04}, "gap_eV": {"r²SCAN+rVV10": 4.11, "HSE06-D3(BJ)": 4.93}, "dipole_e_Å": -0.9, "other_bonds_since_the_reactants": "O69–H108 formed, and O79–H108 parted"}, {"state": "the path's end", "is": "a minimum", "energy_eV": -1.72, "lengths_Å": {"H107–Cl117": 1.31, "Si112–O106": 1.59, "O106–H107": 1.83, "Si112–Cl117": 4.23}, "stiff_vibrations_per_cm": [1370, 2550, 2602], "bonded_neighbours_Å": {"O106": "Si112 1.59, Al75 1.78", "H107": "Cl117 1.31", "Si112": "O106 1.59, Cl119 2.05, Cl118 2.06, Si114 2.35", "Cl117": "H107 1.31"}, "loewdin_charges_e": {"O106": -0.82, "H107": 0.26, "Si112": 1.1, "Cl117": -0.21, "mean of all atoms": 0.04}, "gap_eV": {"r²SCAN+rVV10": 4.52, "HSE06-D3(BJ)": 5.61}, "dipole_e_Å": -0.54, "other_bonds_since_the_reactants": "O69–H108 formed, and O79–H108 parted"}, {"state": "the surface after the step", "is": "a minimum", "lengths_Å": {"Si112–O106": 1.57}, "stiff_vibrations_per_cm": [1377, 2567], "bonded_neighbours_Å": {"O106": "Si112 1.57, Al75 1.76", "Si112": "O106 1.57, Cl119 2.05, Cl118 2.07, Si114 2.35"}, "loewdin_charges_e": {"O106": -0.82, "Si112": 1.12, "mean of all atoms": 0.04}, "gap_eV": {"r²SCAN+rVV10": 4.52, "HSE06-D3(BJ)": 5.6}, "band_edges_from_the_vacuum_eV": {"r²SCAN+rVV10": {"highest_filled": -7.0, "lowest_empty": -2.48}, "HSE06-D3(BJ)": {"highest_filled": -7.88, "lowest_empty": -2.28}}, "dipole_e_Å": -0.47, "other_bonds_since_the_reactants": "O69–H108 formed, and O79–H108 parted"}, {"state": "the leaving gas", "is": "a molecule of HCl", "lengths_Å": {"H107–Cl117": 1.28}, "stiff_vibrations_per_cm": [2970], "bonded_neighbours_Å": {"H107": "Cl117 1.28", "Cl117": "H107 1.28"}, "bader_charges_e": {"H107": 0.29, "Cl117": -0.29}, "loewdin_charges_e": {"H107": 0.28, "Cl117": -0.19, "mean of all atoms": 0.05}, "homo_lumo_gap_eV": {"r²SCAN+rVV10": 7.77, "HSE06-D3(BJ)": 8.29}}]}, "structures": {"about": "Positions in Å of the reacting groups and the atoms that hold them, with the vacuum along +z. The slab is periodic in its plane, so two bonded atoms may be printed a cell apart. The minima and saddles are r²SCAN+rVV10's.", "the path's start": "Al75 9.12 2.50 15.58; O106 10.03 2.73 17.21; H107 9.60 3.45 17.72; Si112 11.24 2.07 18.26; Cl113 13.77 3.42 20.57; Si114 13.21 3.31 18.62; Cl115 14.89 2.71 17.59; Cl116 12.78 5.21 17.92; Cl117 10.33 3.34 19.85; Cl118 12.09 1.02 16.48; Cl119 10.77 0.29 19.20", "the saddle": "Al75 9.13 2.50 15.63; O106 10.04 2.62 17.23; H107 9.66 3.30 17.97; Si112 11.37 2.09 18.08; Cl113 13.28 3.96 20.61; Si114 12.94 3.74 18.63; Cl115 14.76 3.26 17.77; Cl116 12.38 5.50 17.74; Cl117 9.94 3.89 19.58; Cl118 12.30 0.98 16.55; Cl119 10.96 0.65 19.45", "the path's end": "Al75 9.19 2.52 15.69; O106 10.05 2.65 17.24; H107 8.82 3.71 18.09; Si112 11.37 2.17 17.98; Cl113 12.81 4.24 20.60; Si114 12.70 4.01 18.58; Cl115 14.60 3.86 17.83; Cl116 11.83 5.68 17.78; Cl117 7.72 4.24 18.56; Cl118 12.47 0.95 16.73; Cl119 10.92 1.07 19.64"}, "notes_on_the_results": {"doubts": ["By the path's start, O79–H108 parted too. The equation doesn't show that, and the energies include it."]}, "run_times": ["search for the step's paths with the learned potential PET-MAD and D3(BJ) (119 atoms): 7,834 s on 16 vCPUs (AMD EPYC).", "first guesses at the step's saddles with the learned potential PET-MAD and D3(BJ) (119 atoms): 502 s on 16 vCPUs (AMD EPYC).", "searches for saddles and their ends with a learned potential, and not DFT, 3 runs (119 atoms): 46 to 659 s each on one shared H100.", "turning groups about their bonds, with no energies: 3 s on 4 vCPUs (AMD EPYC).", "relaxations with a learned potential, and not DFT, 2 runs (117 to 119 atoms): 27 to 33 s each on one shared H100.", "checks of the proposed structures with the learned potential PET-MAD and D3(BJ), 2 runs (119 atoms): 46 to 901 s each on 8 vCPUs (AMD EPYC).", "r²SCAN+rVV10 relaxation in our DFT code, with the learned potential PET-MAD choosing the steps, 8 runs (111 to 119 atoms): 38 to 119 s each on 16 vCPUs (AMD EPYC, Intel Xeon).", "r²SCAN+rVV10 single point in our DFT code, with a search for lower electronic states, 11 runs (111 to 119 atoms): 38 to 260 s each on 16 vCPUs (AMD EPYC, Intel Xeon).", "r²SCAN+rVV10 relaxation of a molecule in our DFT code, with the learned potential PET-MAD choosing the steps, 2 runs (2 to 8 atoms): 18 to 35 s each on 8 vCPUs (AMD EPYC, Intel Xeon).", "r²SCAN+rVV10 single point of a molecule in our DFT code, with a search for lower electronic states, 2 runs (2 to 8 atoms): 17 to 25 s each on 8 vCPUs (AMD EPYC).", "r²SCAN+rVV10 search for saddles and their ends in our DFT code, with the learned potential PET-MAD choosing the steps, 2 runs (119 atoms): 633 to 1,362 s each on 16 vCPUs (Intel Xeon).", "search for the lowest product with the learned potential PET-MAD and D3(BJ) (119 atoms): 1,081 s on 16 vCPUs (AMD EPYC).", "relaxations with the learned potential PET-MAD and D3(BJ) (117 atoms): 302 s on 16 vCPUs (AMD EPYC).", "rev-vdW-DF2 single point of a molecule in our DFT code, with a search for lower electronic states, 2 runs (2 to 8 atoms): 19 to 36 s each on 8 vCPUs (AMD EPYC 9755, Intel Xeon).", "RPBE single point of a molecule in our DFT code, with a search for lower electronic states, 2 runs (2 to 8 atoms): 8 to 17 s each on 8 vCPUs (AMD EPYC 9755, Intel Xeon).", "HSE06-D3(BJ) single point of a molecule in our DFT code, with a search for lower electronic states (8 atoms): 10 s on one H200.", "ωB97M-V single point of a molecule in our DFT code, with a search for lower electronic states (8 atoms): 16 s on one H200.", "HSE06-D3(BJ) single point of a molecule in our DFT code, with a search for lower electronic states (2 atoms): 16 s on 8 vCPUs (AMD EPYC 9755).", "ωB97M-V single point of a molecule in our DFT code, with a search for lower electronic states (2 atoms): 58 s on 8 vCPUs (AMD EPYC 9755).", "rev-vdW-DF2 single point in our DFT code, with a search for lower electronic states (111 atoms): 44 s on 16 vCPUs (AMD EPYC).", "RPBE single point in our DFT code, with a search for lower electronic states (111 atoms): 27 s on 16 vCPUs (AMD EPYC).", "HSE06-D3(BJ) single point in our DFT code, with a search for lower electronic states (111 atoms): 17 s on one H200.", "ωB97M-V single point in our DFT code, with a search for lower electronic states (111 atoms): 23 s on one H200.", "rev-vdW-DF2 single points on 4 structures in our DFT code, with a search for lower electronic states (119 atoms): 276 s on 16 vCPUs (Intel Xeon).", "RPBE single points on 4 structures in our DFT code, with a search for lower electronic states (119 atoms): 133 s on 16 vCPUs (AMD EPYC).", "HSE06-D3(BJ) single points on 4 structures in our DFT code, with a search for lower electronic states (119 atoms): 895 s on 16 vCPUs (Intel Xeon).", "ωB97M-V single points on 4 structures in our DFT code, with a search for lower electronic states (119 atoms): 3,910 s on 16 vCPUs (Intel Xeon).", "r²SCAN+rVV10 force constants by finite differences in our DFT code, 5 runs (111 to 119 atoms): 309 to 684 s each on 16 vCPUs (AMD EPYC, Intel Xeon).", "r²SCAN+rVV10 force constants by finite differences in our DFT code, 2 runs (2 to 8 atoms): 36 to 246 s each on 8 vCPUs (AMD EPYC 9755, Intel Xeon)."]}